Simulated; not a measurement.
{"property": "hyperfine couplings of a paramagnetic defect, as ESR and ENDOR would see them", "host": "quartz-type GeO₂", "formula": "GeO2", "defect": "Mg on a site of Ge", "symbol": "Mg_Ge", "charge": -1, "spin_S": "1/2", "method": "Every coupling is calculated by DFT, and not measured, in the plane-wave PAW program VASP 6.6.1 (a patched build), with the tensors as in Szász, Hornos, Marsman and Gali (Phys. Rev. B 88, 075202). Each is under its method's name: the screened hybrid HSE06; DD-PBE0, an unscreened hybrid with a share of 1/ε∞ = 0.339 of exact exchange (with ε∞ from r²SCAN in our DFT code); the meta-GGA r²SCAN; or the GGA PBEsol. With less exact exchange a trapped carrier tends to spread further. The cell has 126 sites, on r²SCAN's lattice from our DFT code, with the Γ point alone, a cutoff of 405 eV and the PAW files Ge_d_GW, Mg_pv and O. The starting structure and the spin came from an earlier search over sites, shapes and spins, in r²SCAN and HSE06 in our DFT code. HSE06 relaxed it at that spin, aiming at forces under 0.05 eV/Å. Each method was then made self-consistent at that one structure and spin, from HSE06's orbitals. The contact term includes VASP's perturbative term for the core's polarisation at O, which VASP finds with a GGA's potential in every method. It leaves out the frozen core's polarisation at Ge and Mg. The calculation is scalar-relativistic, with no spin–orbit coupling, and so has no g shift and no orbital term. It has no vibrations either. Nuclear spins, moments and abundances are from EasySpin's table, after Stone (IAEA INDC(NDS)-0658 and 0650).", "lab_check": "For nuclei other than transition-metal guests' own, the method passed its check against 73 measured couplings of 45 centres: HSE06's median error in a coupling's size was 7%, with 65 within 30%. DD-PBE0's was 7%, r²SCAN's 10% and PBEsol's 19%. HSE06's median error in 16 measured quadrupole couplings' sizes was 8%, and 58 of 71 centres had the point group of their source's model. Signs weren't checked, and many of the measured values were read from abstracts or from others' tables. Another 8 measured centres have no finished calculation.", "known_error": "In tests in HSE06 on a few centres, the largest coupling of the atom with the most spin changed by up to 7% in a cell twice as large (5 centres, in SiC, AlN, Si₃N₄ and HfO₂), by up to 3% with a higher cutoff and finer grids (9 centres), and by under 1% when relaxed further (10). In the first two of those tests, weaker couplings changed by up to 11% and 6%. All of those were at the Γ point. For five more centres in smaller cells of InGaZnO₄, In₂O₃ and ZnO, three of them at a mean-value point, the higher cutoff and finer grids changed none by over 4%. In narrower gaps the spin reaches further, and the errors are larger: for Se⁺ in Si, in PBEsol, 512 sites on a mesh changed the nearest Si's coupling by about 20%, and a weaker one by over a factor of two. Each PAW file was tested on a few small radicals or free ions, against all-electron X2C in PySCF in the same functional, with the coupling's operator by our own code. Each isotope below has VASP's error in a for the worst test with s-like spin, and for the worst with pure p or d spin, whose a comes from polarisation alone, where there was such a test. Those errors are percentages of the all-electron HSE06 value, and a positive one lies on the side away from zero. With p or d spin, much of r²SCAN's and PBEsol's difference from HSE06 in a is this error in the core's treatment, so b and the atoms' spins compare the functionals more fairly. The field gradients weren't tested in that way. Quadrupole couplings of B, Zn, Ga, Ge and In may be somewhat off. Searching 61 defects again, with three times the random moves, found a lower state at 7 of their 183 stable charges (4%).", "definitions": "Couplings are for H = S·A·I, with the state's whole spin S, and include the sign of the isotope's magnetic moment. The isotropic part a is the contact term. The axial part b is half of the dipolar principal value of largest size, so an axial tensor has a + 2b along its axis and a − b across it. At g = 2, 28.0 MHz splits a line by 1 mT. Vzz is the electric field gradient's principal value of largest size, and η is |Vxx − Vyy|/|Vzz|. In the methods other than HSE06, b and Vzz are from the principal values whose axes lie nearest to HSE06's. An atom's spin is the net spin, in electrons, of all the space that is nearer to it than to any other atom, so a vacancy's is shared among its neighbours. The parts by angular momentum are those within its PAW sphere, which misses much of a diffuse orbital and can take in some of a neighbour's. Places are in Å from the defect's middle. They and the axes are in the Cartesian frame of the primitive cell below. A small v is a vacancy.", "structure_in_HSE06": {"in_words": "One Mg lies 0.38 Å from a 4-fold site of Ge, with 4 O at 1.87 to 1.97 Å.", "atoms_as_element_x_y_z_spin": ["Mg 0.00 0.00 0.00 -0.01", "O -0.92 1.53 -0.56 0.00", "O -0.93 -1.53 0.54 0.00", "O 1.46 0.31 1.28 0.49", "O 1.46 -0.32 -1.28 0.49"]}, "spin_on_all_atoms_by_element": {"HSE06": {"Ge": -0.01, "Mg": -0.01, "O": 1.02}, "DD-PBE0": {"Ge": -0.01, "Mg": -0.01, "O": 1.03}, "r²SCAN": {"Ge": -0.01, "Mg": -0.01, "O": 1.02}, "PBEsol": {"Ge": -0.01, "Mg": -0.01, "O": 1.01}}, "isotopes": {"²⁵Mg": {"I": "5/2", "γ/2π_MHz/T": -2.608, "Q_barn": 0.199, "natural_abundance_percent": 10.0, "tests_on_radicals": {"with s-like spin": {"all_electron_a_in_HSE06_MHz": -177, "VASP's_error_percent": {"HSE06": 0, "r²SCAN": -6, "PBEsol": 0}}, "VASP's_error_in_b_in_HSE06_percent": 1}}, "¹⁷O": {"I": "5/2", "γ/2π_MHz/T": -5.774, "Q_barn": -0.0256, "natural_abundance_percent": 0.038, "tests_on_radicals": {"with s-like spin": {"all_electron_a_in_HSE06_MHz": -275, "VASP's_error_percent": {"HSE06": 3, "r²SCAN": 15, "PBEsol": 6}}, "with pure p spin": {"all_electron_a_in_HSE06_MHz": -58.8, "VASP's_error_percent": {"HSE06": 5, "r²SCAN": 69, "PBEsol": 19}}, "VASP's_error_in_b_in_HSE06_percent": 2}}, "⁷³Ge": {"I": "9/2", "γ/2π_MHz/T": -1.49, "Q_barn": -0.19, "natural_abundance_percent": 7.73, "tests_on_radicals": {"with s-like spin": {"all_electron_a_in_HSE06_MHz": -209, "VASP's_error_percent": {"HSE06": -3, "r²SCAN": -4, "PBEsol": 0}}, "with pure p spin": {"all_electron_a_in_HSE06_MHz": -60.2, "VASP's_error_percent": {"HSE06": -12, "r²SCAN": -18, "PBEsol": 1}}, "VASP's_error_in_b_in_HSE06_percent": -1}}}, "about_the_shells": "No symmetry was imposed on the runs. The approximate point group has those of the crystal's operations that keep the nearby atoms within 0.07 Å (0.2 Å in a flexible network, if its bonds match), and the main spins and their couplings within 15%, in HSE06 or on a mesh if one was run. Spins and tensors are averaged over it, since the supercell and its k-point often have less symmetry than the defect. Where they split like nuclei by more than that, the group found is too low. A shell is the nuclei of one element that lie about as far from the defect's middle and whose principal values match within about 5% of the largest, by symmetry or by chance. Its values are their mean, and its place, neighbours and axis are those of one of them. Only the defect's own atoms, those with the most spin and the most strongly coupled are given, and none that lies nearly as close to the defect's image in the next cell. The values are for one frozen structure, whose spin can be gathered on fewer atoms than ESR finds. A real centre that hops or tunnels between like distortions shows their average, and one on another of the host's sites may differ.", "approximate_point_group": "C2", "shells": [{"nucleus": "²⁵Mg", "count": 1, "role": "the defect's own", "place_Å": "0.00 0.00 0.00", "from_the_nearest_atom_with_the_most_spin_Å": 1.96, "neighbours": "4 O at 1.87 to 1.97 Å", "spin_on_each_atom": {"HSE06": -0.009, "DD-PBE0": -0.011, "r²SCAN": -0.009, "PBEsol": -0.006}, "spin_in_its_sphere_in_HSE06": {"s": -0.002, "p": -0.003, "d": -0.001}, "isotropic_a_MHz": {"HSE06": 4.24, "DD-PBE0": 4.57, "r²SCAN": 4.05, "PBEsol": 3.91}, "axial_b_MHz": {"HSE06": 0.13, "DD-PBE0": 0.11, "r²SCAN": 0.1, "PBEsol": 0.12}, "principal_values_in_HSE06_MHz": [4.49, 4.13, 4.1], "axis_of_b_in_HSE06": "0.00 0.97 -0.25", "quadrupole_coupling_eQVzz/h_MHz": {"HSE06": 14.8, "DD-PBE0": 14.9, "r²SCAN": 14.4, "PBEsol": 13.3}, "η_in_HSE06": 0.85}, {"nucleus": "¹⁷O", "count": 2, "role": "the one with the most spin in HSE06", "place_Å": "1.46 0.31 1.28", "neighbours": "1 Ge at 1.74 Å and 1 Mg at 1.96 Å", "spin_on_each_atom": {"HSE06": 0.486, "DD-PBE0": 0.495, "r²SCAN": 0.464, "PBEsol": 0.42}, "spin_in_its_sphere_in_HSE06": {"s": 0.008, "p": 0.402}, "isotropic_a_MHz": {"HSE06": -38.6, "DD-PBE0": -46.1, "r²SCAN": -55.9, "PBEsol": -17.1}, "core's_part_of_a_in_HSE06_MHz": 64.4, "axial_b_MHz": {"HSE06": -75.4, "DD-PBE0": -77.6, "r²SCAN": -71.1, "PBEsol": -62.1}, "principal_values_in_HSE06_MHz": [-189, 37.4, 36.3], "axis_of_b_in_HSE06": "-0.45 -0.01 0.89", "quadrupole_coupling_eQVzz/h_MHz": {"HSE06": 8.18, "DD-PBE0": 8.34, "r²SCAN": 7.77, "PBEsol": 7.18}, "η_in_HSE06": 0.55}, {"nucleus": "⁷³Ge", "count": 2, "place_Å": "2.03 1.85 1.83", "from_the_nearest_atom_with_the_most_spin_Å": 1.74, "neighbours": "4 O at 1.74 to 1.76 Å", "spin_on_each_atom": {"HSE06": -0.005, "DD-PBE0": -0.006, "r²SCAN": -0.005, "PBEsol": -0.002}, "spin_in_its_sphere_in_HSE06": {"s": -0.005, "p": -0.007, "d": 0.005}, "isotropic_a_MHz": {"HSE06": 15.2, "DD-PBE0": 15.9, "r²SCAN": 15.8, "PBEsol": 13.3}, "axial_b_MHz": {"HSE06": -0.23, "DD-PBE0": -0.24, "r²SCAN": -0.2, "PBEsol": -0.22}, "principal_values_in_HSE06_MHz": [15.6, 15.3, 14.8], "axis_of_b_in_HSE06": "0.34 0.81 -0.47", "quadrupole_coupling_eQVzz/h_MHz": {"HSE06": 19.7, "DD-PBE0": 19.7, "r²SCAN": 19.8, "PBEsol": 20.6}, "η_in_HSE06": 0.68}, {"nucleus": "¹⁷O", "count": 2, "place_Å": "1.17 -2.48 -3.23", "from_the_nearest_atom_with_the_most_spin_Å": 2.93, "neighbours": "2 Ge at 1.74 to 1.75 Å", "spin_on_each_atom": {"HSE06": 0.017, "DD-PBE0": 0.015, "r²SCAN": 0.022, "PBEsol": 0.025}, "spin_in_its_sphere_in_HSE06": {"p": 0.017}, "isotropic_a_MHz": {"HSE06": 1.06, "DD-PBE0": 0.84, "r²SCAN": -0.14, "PBEsol": 1.0}, "core's_part_of_a_in_HSE06_MHz": 2.78, "axial_b_MHz": {"HSE06": -3.42, "DD-PBE0": -3.1, "r²SCAN": -4.13, "PBEsol": -4.2}, "principal_values_in_HSE06_MHz": [-5.78, 4.51, 4.46], "axis_of_b_in_HSE06": "-0.03 0.84 0.55", "quadrupole_coupling_eQVzz/h_MHz": {"HSE06": -7.73, "DD-PBE0": -7.78, "r²SCAN": -7.43, "PBEsol": -7.44}, "η_in_HSE06": 0.56}, {"nucleus": "⁷³Ge", "count": 2, "place_Å": "2.87 4.30 0.01", "from_the_nearest_atom_with_the_most_spin_Å": 4.43, "neighbours": "4 O at 1.73 to 1.74 Å", "spin_on_each_atom": {"HSE06": 0.0, "DD-PBE0": 0.0, "r²SCAN": 0.0, "PBEsol": 0.0}, "isotropic_a_MHz": {"HSE06": 0.71, "DD-PBE0": 0.72, "r²SCAN": 0.8, "PBEsol": 0.68}, "axial_b_MHz": {"HSE06": 0.02, "DD-PBE0": 0.02, "r²SCAN": 0.01, "PBEsol": 0.01}, "principal_values_in_HSE06_MHz": [0.74, 0.71, 0.67], "quadrupole_coupling_eQVzz/h_MHz": {"HSE06": 9.21, "DD-PBE0": 9.48, "r²SCAN": 8.71, "PBEsol": 8.38}, "η_in_HSE06": 0.71}, {"nucleus": "⁷³Ge", "count": 2, "place_Å": "-0.48 -2.35 -3.76", "from_the_nearest_atom_with_the_most_spin_Å": 3.74, "neighbours": "4 O at 1.74 to 1.75 Å", "spin_on_each_atom": {"HSE06": 0.0, "DD-PBE0": 0.0, "r²SCAN": 0.0, "PBEsol": 0.0}, "isotropic_a_MHz": {"HSE06": 0.53, "DD-PBE0": 0.5, "r²SCAN": 0.7, "PBEsol": 0.63}, "axial_b_MHz": {"HSE06": -0.03, "DD-PBE0": -0.03, "r²SCAN": -0.04, "PBEsol": -0.04}, "principal_values_in_HSE06_MHz": [0.57, 0.56, 0.48], "quadrupole_coupling_eQVzz/h_MHz": {"HSE06": 9.9, "DD-PBE0": 10.3, "r²SCAN": 9.18, "PBEsol": 8.81}, "η_in_HSE06": 0.86}], "agreement_between_methods": {"about": "Each is against HSE06. The overlap is 1 − Σ|s − s′|/Σ(|s| + |s′|) over all atoms, and is 1 where their spins are the same. The counts and the mean are over the shells above that have a principal value of 5 MHz or more in HSE06, and the mean is of the changes' sizes, in the principal value whose axis lies nearest to that of HSE06's largest.", "DD-PBE0": {"overlap_of_the_atoms'_spins": 0.98, "shells_with_the_same_sign_of_a": "3 of 3", "same_strongest_shell": true, "mean_change_in_the_largest_principal_value_percent": 6}, "r²SCAN": {"overlap_of_the_atoms'_spins": 0.95, "shells_with_the_same_sign_of_a": "2 of 3", "same_strongest_shell": true, "mean_change_in_the_largest_principal_value_percent": 18}, "PBEsol": {"overlap_of_the_atoms'_spins": 0.87, "shells_with_the_same_sign_of_a": "3 of 3", "same_strongest_shell": true, "mean_change_in_the_largest_principal_value_percent": 22}}, "host_crystal": {"space_group": "P3_121", "primitive_cell_Å": ["4.9873 0.0000 0.0000", "-2.4936 4.3191 0.0000", "0.0000 0.0000 5.6746"], "supercell_matrix": [[0, 1, -2], [2, -1, 0], [-3, -2, 0]], "nearest_image_Å": 12.4}, "run_times": ["a rough start in PBEsol or PBEsol+U, an HSE06 relaxation, and the couplings in HSE06 and then in the three other methods, in VASP (126 atoms): 12,368 s on 16 vCPUs (AMD EPYC)."]}